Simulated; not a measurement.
{"formula": "C12H13Br2OP", "space_group": "Cc", "property": "Bader charges", "method": {"name": "r²SCAN+rVV10, with Bader's analysis of the density", "program": "our DFT code", "known_error": "In our tests on over 100 crystals, our DFT code's and VASP's mean charges of an element differed by 0.01 e in the median, and by about 0.3 e at most, in perchlorates, where our DFT code's match a calculation with all the electrons."}, "notes": ["Sites are numbered by element in the order of the structure's list, and are given only where an element's atoms differ by 0.05 e or more.", "A Bader charge is not an oxidation state: in a salt it's usually smaller, and in an alloy it also counts how the atoms share the space.", "Our own script averages the atoms' charges, and gives any maximum of the density on a bond between two like atoms of a non-metal or metalloid to those atoms.", "The remaining notes are on the crystal's structure and ground state.", "In a crystal of molecules, the gap in r²SCAN+rVV10 was typically 35 to 45% narrower than by G₀W₀ in our tests."], "structure": {"cell": {"a": 13.639, "b": 9.799, "c": 10.915, "beta": 119.9}, "sites": [["C", "4a", 0, 0.0353, 0], ["C", "4a", 0.0145, 0.1751, 0.9939], ["C", "4a", 0.1457, 0.3828, 0.6961], ["C", "4a", 0.1732, 0.1604, 0.8299], ["C", "4a", 0.1926, 0.2419, 0.7291], ["C", "4a", 0.2513, 0.2013, 0.6653], ["C", "4a", 0.2601, 0.3035, 0.5707], ["C", "4a", 0.3062, 0.0664, 0.6806], ["C", "4a", 0.3415, 0.4592, 0.2624], ["C", "4a", 0.3569, 0.3187, 0.2567], ["C", "4a", 0.4138, 0.4677, 0.8847], ["C", "4a", 0.4433, 0.2519, 0.3722], ["H", "4a", 0.0561, 0.0221, 0.594], ["H", "4a", 0.0832, 0.2283, 0.0819], ["H", "4a", 0.2023, 0.2178, 0.9279], ["H", "4a", 0.0825, 0.145, 0.7879], ["H", "4a", 0.1523, 0.4365, 0.7875], ["H", "4a", 0.214, 0.0609, 0.8526], ["H", "4a", 0.2905, -0.0045, 0.7457], ["H", "4a", 0.3004, 0.2629, 0.1615], ["H", "4a", 0.3412, 0.3051, 0.5739], ["H", "4a", 0.2747, 0.0206, 0.5762], ["H", "4a", 0.3977, 0.078, 0.7269], ["H", "4a", 0.4039, 0.3587, 0.891], ["H", "4a", 0.4581, 0.1439, 0.3681], ["P", "4a", 0.219, 0.4667, 0.6143], ["O", "4a", 0.1571, 0.4348, -0.0026], ["Br", "4a", 0.1503, 0.2573, 0.368], ["Br", "4a", 0.4792, 0.1191, 0.062]], "relaxed_in": "r²SCAN+rVV10", "starting_structure": "a measured one from the Crystallography Open Database"}, "values": {"mean_charges_e": {"C": -0.19, "H": 0.07, "P": 3.15, "O": -1.51, "Br": -0.16}, "charges_of_unlike_sites_e": {"C1": -0.04, "C2": -0.05, "C3": -0.64, "C4": -0.03, "C5": -0.01, "C6": -0.01, "C7": -0.62, "C8": -0.02, "C9": -0.72, "C10": -0.03, "C11": -0.04, "C12": -0.02, "H1": 0.06, "H2": 0.07, "H3": 0.07, "H4": 0.05, "H5": 0.16, "H6": 0.02, "H7": 0.03, "H8": 0.07, "H9": 0.11, "H10": 0.04, "H11": 0.06, "H12": 0.07, "H13": 0.1}, "mean_basin_volumes_Å3": {"C": 10.9, "H": 6.4, "P": 5.4, "O": 19.0, "Br": 37.1}}, "ground_state": {"method": "r²SCAN+rVV10", "program": "our DFT code", "energy_above_hull_meV_per_atom": 165, "magnetic_order": "none"}, "run_times": {"this_property": ["Our DFT code, r²SCAN+rVV10 single point with Bader charges (58 atoms, 64 k-points): 36 s on 16 vCPUs (AMD EPYC)."]}}